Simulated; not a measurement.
{"formula": "CuPd3O8", "space_group": "C2/m", "property": "one free layer's structure and bands, and the energy to peel it off the crystal", "method": {"name": "r²SCAN+rVV10, with HSE06 for the gap that is marked so", "program": "dft", "known_error": "Layers with moments or a Hubbard U are all but untested against measurement, and in our tests of r²SCAN+rVV10 on others its exfoliation energies lay within the wide scatter of measurements for three crystals and 35% under the one measurement for a fourth, the gaps of 11 monolayers were on average a fifth narrower than tunnelling spectra give on a substrate (which itself narrows them), and the ionisation energies of three dichalcogenides were within 0.15 eV of the usual values on a substrate, so that with the narrow gaps their affinities came out 0.4 to 0.6 eV too large, while wide-gap BN's ionisation energy was 1.5 eV too small. Those tests were all without HSE06."}, "notes": ["The gap is called direct or indirect in the zone of the layer's magnetic cell.", "X lies along the layer's a, and Y along its b.", "The layer's values leave out spin–orbit coupling.", "The free layer keeps the order of spins that it has within the crystal, and no other was tried.", "The shortest contact between the crystal's layers is O–O.", "The layer was relaxed with about 14 Å of vacuum between its images, keeping its symmetry, and wasn't tested for distortions or unstable vibrations. Its cell is converged to about 0.3% by its stress, with any steps made between relaxations in fixed cells.", "The space group and the ground state are the bulk crystal's, as are the sizes of the errors in the later notes, though their warnings about the method hold for the layer too.", "The remaining notes are on the crystal's structure and ground state.", "r²SCAN binds monovalent Cu in oxides too weakly against divalent Cu and the metal, by about 0.1 eV for each Cu atom in our test against measurement. So it makes Cu₂O unstable against CuO and Cu, though the real one is stable.", "Without a U, the gap in r²SCAN+rVV10 of a compound with moments on an open d shell can be several times too narrow.", "r²SCAN+rVV10 can choose the wrong magnetic order, or give one to a crystal that really has none."], "caution": "Some of these results are doubtful; see the notes after them.", "values": {"exfoliation_energy_meV_per_Å2": 25.9, "exfoliation_energy_meV_per_atom": 68, "exfoliation_energy_from_a_better_stacking_meV_per_Å2": 26.8, "layer_band_gap_eV": 0.19, "layer_gap_is_direct": false, "layer_least_direct_gap_eV": 0.43, "layer_valence_top_at": "Y", "layer_conduction_bottom_at": "S", "layer_band_gap_hse06_eV": 1.06, "layer_ionisation_energy_eV": 7.81, "layer_electron_affinity_eV": 7.61, "layer_magnetic_order": "antiferromagnetic", "layer_thickness_between_outermost_nuclei_Å": 2.07, "layer_strain_when_freed_percent": {"least": -0.5, "greatest": -0.4}, "layer_spacing_in_the_crystal_Å": 4.24, "shortest_contact_between_layers_Å": 2.86}, "structure": {"free_layer": {"layer_group_in_its_standard_setting": "c2/m11", "cell": {"a": 5.959, "b": 10.457, "gamma": 90.0}, "columns": ["element", "x", "y", "height_Å", "moment_within_its_sphere_μB"], "atoms": [["Cu", 0.0, 0.0, 0.0, 0.4], ["Cu", 0.5, 0.5, 0.0, -0.4], ["Pd", 0.0, 0.5, 0.0, -0.01], ["Pd", 0.25, 0.25, 0.0, 0.0], ["Pd", 0.25, 0.75, 0.0, 0.0], ["Pd", 0.5, 0.0, 0.0, 0.01], ["Pd", 0.75, 0.25, 0.0, 0.0], ["Pd", 0.75, 0.75, 0.0, 0.0], ["O", 0.0, 0.1726, -1.035, 0.28], ["O", 0.5, 0.6726, -1.035, -0.28], ["O", 0.0, 0.6657, -0.996, 0.0], ["O", 0.5, 0.1657, -0.996, 0.0], ["O", 0.2361, 0.9186, -0.927, 0.02], ["O", 0.2639, 0.4186, -0.927, -0.02], ["O", 0.7361, 0.4186, -0.927, -0.02], ["O", 0.7639, 0.9186, -0.927, 0.02], ["O", 0.2361, 0.0814, 0.927, 0.02], ["O", 0.2639, 0.5814, 0.927, -0.02], ["O", 0.7361, 0.5814, 0.927, -0.02], ["O", 0.7639, 0.0814, 0.927, 0.02], ["O", 0.0, 0.3343, 0.996, 0.0], ["O", 0.5, 0.8343, 0.996, 0.0], ["O", 0.0, 0.8274, 1.035, 0.28], ["O", 0.5, 0.3274, 1.035, -0.28]], "relaxed_in": "r²SCAN+rVV10"}, "bulk_crystal": {"cell": {"a": 9.162, "b": 5.986, "c": 5.499, "beta": 118.03}, "sites": [["Cu", "2a", 0, 0, 0], ["Pd", "2b", 0, 0.5, 0], ["Pd", "4f", 0.25, 0.25, 0.5], ["O", "4i", 0.2534, 0, 0.2646], ["O", "4i", 0.2568, 0, 0.7455], ["O", "8j", 0.0091, 0.2369, 0.2352]], "relaxed_in": "r²SCAN+rVV10", "starting_structure": "a calculated one from the Alexandria database"}}, "ground_state": {"method": "r²SCAN+rVV10", "program": "dft", "energy_above_hull_meV_per_atom": 122, "magnetic_order": "antiferromagnetic"}, "notes_on_the_results": {"notes": ["By an estimate from runs of rigid layers, the crystal would gain 0.9 meV/Å² by sliding its layers to another stacking.", "Where the edges lie is less sure than the gap, since other valleys may come close.", "In HSE06, by the DFT code, at the same positions and without spin–orbit coupling, the layer's gap is 1.06 eV. The crystal's gap in HSE06 is 0.90 eV.", "The cell given is the layer's magnetic one, with 2 times the area of its chemical cell.", "The remaining notes are on the crystal's structure and ground state.", "The crystal's relaxation began in space group R-3m with 12 atoms in the primitive cell, and didn't keep that symmetry.", "Against the structure on which the magnetic orders were first compared, the lowest one's relaxation shifts atoms by up to 0.12 Å."]}, "run_times": {"this_property": ["r²SCAN+rVV10 single point, 12 runs (24 atoms, spin-polarised): from 21 s (18 k-points, cell with vacuum) to 44 s (162 k-points) on 16 vCPUs (AMD EPYC), summing to 6.6 min.", "r²SCAN+rVV10 relaxation in a fixed cell, 4 runs (24 atoms, 18 k-points, spin-polarised, cell with vacuum): from 26 s (4 steps) to 32 s (5 steps) on 16 vCPUs (AMD EPYC), summing to 1.9 min.", "r²SCAN+rVV10 single point with band energies, 3 runs (24 atoms, 18 k-points, spin-polarised, cell with vacuum): from 34 s (bands at 20 k-points) to 68 s (bands at 51 k-points) on 16 vCPUs (AMD EPYC), summing to 2.7 min.", "HSE06 single point with band energies (24 atoms, 6 k-points, bands at 3 k-points, spin-polarised, cell with vacuum): 64 s on 32 vCPUs (AMD EPYC).", "HSE06 single point with band energies, 2 runs (24 atoms, 30 k-points, bands at 3 k-points, spin-polarised): 74 to 78 s each on 16 vCPUs (AMD EPYC).", "PBEsol+U single point, 6 runs (24 atoms, 15 k-points, spin-polarised): 7 to 15 s each on 4 vCPUs (AMD EPYC), summing to 72 s.", "PBEsol+U search for the lowest filling of the orbitals (24 atoms, 15 k-points, spin-polarised, light settings): 16 s on 4 vCPUs (AMD EPYC).", "Together these used 4.3 vCPU-hours."]}}